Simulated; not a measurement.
{"series": "A free film of tetragonal (P4₂/nmc) HfO2 with (101) faces, 5 layers of cations thick, at its crystal's own lattice, with n × (O replaced by NH) on each face of the cell", "what_changes": "the number n", "about": "These values are gathered from the members' own records, and the series may have further members that aren't given here. A pair of members is compared in the methods that have both. The methods disagree on it if two put it in opposite orders, each by more than any stated margin, and it's otherwise too close to tell if one is within that margin. Signs are counted likewise. A percentage is null where the mean size is within the margin. Agreement between methods doesn't show that they're right.", "quantities": [{"quantity": "the mean surface energy of its two faces, against free NH3 and H2O at 0 K, in J/m²", "methods_and_checks": ["Single points, in VASP unless another code is named, on r²SCAN+rVV10 structures that the learned potential PET-MAD searched, at 0 K with static nuclei. One-shot HSE06 is HSE06's energy and levels on r²SCAN+rVV10's orbitals, without self-consistency. It hasn't been checked against measurements. A search with twice the effort, from another seed, found a lower form, by over 0.02 J/m², in 3 of 34 films with an ending or moved ions that keep their phase. The largest gain was 0.09 J/m², or 8% of their mean surface energy. The records give the forms so found, but a film with no such start may have missed as much."], "members": [{"member": "n = 2", "note": "A film that we count as having left this phase is 0.08 J/m² lower in r²SCAN+rVV10. The bare film that its change counts from is only metastable, 0.09 J/m² over one that has left the phase, in r²SCAN+rVV10.", "r²SCAN+rVV10": 2.244, "r²SCAN": 2.025, "PBEsol": 1.883, "LDA": 2.123, "one-shot HSE06": 1.848}, {"member": "n = 4", "note": "A film that we count as having left this phase is 0.10 J/m² lower in r²SCAN+rVV10. Any faces with which it leaves its phase are passed over, so its faces needn't be those that it has at other thicknesses. The bare film that its change counts from is only metastable, 0.09 J/m² over one that has left the phase, in r²SCAN+rVV10.", "r²SCAN+rVV10": 3.146, "r²SCAN": 2.952, "PBEsol": 2.726, "LDA": 2.971, "one-shot HSE06": 2.715}], "agreement": {"margin": 0.02, "all methods": {"on_each_member's_sign": {"agree": 2, "disagree": 0}, "on_each_pair's_order": {"agree": 1, "disagree": 0}}, "r²SCAN against r²SCAN+rVV10": {"on_each_member's_sign": {"agree": 2, "disagree": 0}, "on_each_pair's_order": {"agree": 1, "disagree": 0}, "mean_difference": -0.207, "mean_absolute_difference_as_percent_of_the_mean_size": 7.7, "mean_absolute_difference_in_changes_between_members_as_percent_of_their_mean_size": 2.8}, "PBEsol against r²SCAN+rVV10": {"on_each_member's_sign": {"agree": 2, "disagree": 0}, "on_each_pair's_order": {"agree": 1, "disagree": 0}, "mean_difference": -0.391, "mean_absolute_difference_as_percent_of_the_mean_size": 14.5, "mean_absolute_difference_in_changes_between_members_as_percent_of_their_mean_size": 6.5}, "LDA against r²SCAN+rVV10": {"on_each_member's_sign": {"agree": 2, "disagree": 0}, "on_each_pair's_order": {"agree": 1, "disagree": 0}, "mean_difference": -0.148, "mean_absolute_difference_as_percent_of_the_mean_size": 5.5, "mean_absolute_difference_in_changes_between_members_as_percent_of_their_mean_size": 6.0}, "one-shot HSE06 against r²SCAN+rVV10": {"on_each_member's_sign": {"agree": 2, "disagree": 0}, "on_each_pair's_order": {"agree": 1, "disagree": 0}, "mean_difference": -0.414, "mean_absolute_difference_as_percent_of_the_mean_size": 15.3, "mean_absolute_difference_in_changes_between_members_as_percent_of_their_mean_size": 3.9}}}, {"quantity": "the film's energy over the compound's usual crystal, against free NH3 and H2O at 0 K, in meV per cation", "methods_and_checks": ["Single points, in VASP unless another code is named, on r²SCAN+rVV10 structures that the learned potential PET-MAD searched, at 0 K with static nuclei. One-shot HSE06 is HSE06's energy and levels on r²SCAN+rVV10's orbitals, without self-consistency. It hasn't been checked against measurements. A search with twice the effort, from another seed, found a lower form, by over 0.02 J/m², in 3 of 34 films with an ending or moved ions that keep their phase. The largest gain was 0.09 J/m², or 8% of their mean surface energy. The records give the forms so found, but a film with no such start may have missed as much."], "members": [{"member": "n = 2", "note": "A film that we count as having left this phase is 0.08 J/m² lower in r²SCAN+rVV10. The bare film that its change counts from is only metastable, 0.09 J/m² over one that has left the phase, in r²SCAN+rVV10.", "r²SCAN+rVV10": 753.9, "r²SCAN": 712.4, "PBEsol": 660.3, "LDA": 707.0, "one-shot HSE06": 671.2}, {"member": "n = 4", "note": "A film that we count as having left this phase is 0.10 J/m² lower in r²SCAN+rVV10. Any faces with which it leaves its phase are passed over, so its faces needn't be those that it has at other thicknesses. The bare film that its change counts from is only metastable, 0.09 J/m² over one that has left the phase, in r²SCAN+rVV10.", "r²SCAN+rVV10": 1005.5, "r²SCAN": 971.2, "PBEsol": 895.5, "LDA": 943.5, "one-shot HSE06": 913.1}], "agreement": {"margin": 3.0, "all methods": {"on_each_member's_sign": {"agree": 2, "disagree": 0}, "on_each_pair's_order": {"agree": 1, "disagree": 0}}, "r²SCAN against r²SCAN+rVV10": {"on_each_member's_sign": {"agree": 2, "disagree": 0}, "on_each_pair's_order": {"agree": 1, "disagree": 0}, "mean_difference": -37.9, "mean_absolute_difference_as_percent_of_the_mean_size": 4.3, "mean_absolute_difference_in_changes_between_members_as_percent_of_their_mean_size": 2.9}, "PBEsol against r²SCAN+rVV10": {"on_each_member's_sign": {"agree": 2, "disagree": 0}, "on_each_pair's_order": {"agree": 1, "disagree": 0}, "mean_difference": -102.0, "mean_absolute_difference_as_percent_of_the_mean_size": 11.6, "mean_absolute_difference_in_changes_between_members_as_percent_of_their_mean_size": 6.5}, "LDA against r²SCAN+rVV10": {"on_each_member's_sign": {"agree": 2, "disagree": 0}, "on_each_pair's_order": {"agree": 1, "disagree": 0}, "mean_difference": -54.4, "mean_absolute_difference_as_percent_of_the_mean_size": 6.2, "mean_absolute_difference_in_changes_between_members_as_percent_of_their_mean_size": 6.0}, "one-shot HSE06 against r²SCAN+rVV10": {"on_each_member's_sign": {"agree": 2, "disagree": 0}, "on_each_pair's_order": {"agree": 1, "disagree": 0}, "mean_difference": -87.5, "mean_absolute_difference_as_percent_of_the_mean_size": 10.0, "mean_absolute_difference_in_changes_between_members_as_percent_of_their_mean_size": 3.9}}}, {"quantity": "the film's gap, in eV", "methods_and_checks": ["Single points, in VASP unless another code is named, on r²SCAN+rVV10 structures that the learned potential PET-MAD searched, at 0 K with static nuclei. One-shot HSE06 is HSE06's energy and levels on r²SCAN+rVV10's orbitals, without self-consistency. The crystals' ionisation energies in HSE06, one-shot or self-consistent, against 9 from photoemission on oxides and GaN: 7% off on average (our mark is 10%), and 3 are too large in size; the changes between them are 71% off (mark 50%), and 24 of 27 go the right way. This missed our marks. A search with twice the effort, from another seed, found a lower form, by over 0.02 J/m², in 3 of 34 films with an ending or moved ions that keep their phase. The largest gain was 0.09 J/m², or 8% of their mean surface energy. The records give the forms so found, but a film with no such start may have missed as much. With hydrogen on the faces, the levels depend on which of several nearly tied arrangements is lowest. In 33 of our first 94 watered films with several forms, those within 0.1 eV of each other differed by over 0.5 eV in the vacuum's step, and by up to 1.9 eV, or 30% of an ionisation energy. One-shot gaps are wider than self-consistent ones by 10% in TiO2, 32% in CeO2, and within 5% of them in our other compounds that had both."], "members": [{"member": "n = 2", "note": "A film that we count as having left this phase is 0.08 J/m² lower in r²SCAN+rVV10. The bare film that its change counts from is only metastable, 0.09 J/m² over one that has left the phase, in r²SCAN+rVV10.", "r²SCAN+rVV10": 4.06, "one-shot HSE06": 5.09}, {"member": "n = 4", "note": "A film that we count as having left this phase is 0.10 J/m² lower in r²SCAN+rVV10. Any faces with which it leaves its phase are passed over, so its faces needn't be those that it has at other thicknesses. The bare film that its change counts from is only metastable, 0.09 J/m² over one that has left the phase, in r²SCAN+rVV10.", "r²SCAN+rVV10": 3.95, "one-shot HSE06": 4.77}], "agreement": {"margin": 0.05, "one-shot HSE06 against r²SCAN+rVV10": {"on_each_member's_sign": {"agree": 2, "disagree": 0}, "on_each_pair's_order": {"agree": 1, "disagree": 0}, "mean_difference": 0.925, "mean_absolute_difference_as_percent_of_the_mean_size": 23.1, "mean_absolute_difference_in_changes_between_members_as_percent_of_their_mean_size": 190.9}}}, {"quantity": "the crystal's ionisation energy through the film's faces, as their mean, in eV", "methods_and_checks": ["Single points, in VASP unless another code is named, on r²SCAN+rVV10 structures that the learned potential PET-MAD searched, at 0 K with static nuclei. One-shot HSE06 is HSE06's energy and levels on r²SCAN+rVV10's orbitals, without self-consistency. The crystals' ionisation energies in HSE06, one-shot or self-consistent, against 9 from photoemission on oxides and GaN: 7% off on average (our mark is 10%), and 3 are too large in size; the changes between them are 71% off (mark 50%), and 24 of 27 go the right way. This missed our marks. A search with twice the effort, from another seed, found a lower form, by over 0.02 J/m², in 3 of 34 films with an ending or moved ions that keep their phase. The largest gain was 0.09 J/m², or 8% of their mean surface energy. The records give the forms so found, but a film with no such start may have missed as much. With hydrogen on the faces, the levels depend on which of several nearly tied arrangements is lowest. In 33 of our first 94 watered films with several forms, those within 0.1 eV of each other differed by over 0.5 eV in the vacuum's step, and by up to 1.9 eV, or 30% of an ionisation energy. One-shot gaps are wider than self-consistent ones by 10% in TiO2, 32% in CeO2, and within 5% of them in our other compounds that had both."], "members": [{"member": "n = 2", "note": "A film that we count as having left this phase is 0.08 J/m² lower in r²SCAN+rVV10. The bare film that its change counts from is only metastable, 0.09 J/m² over one that has left the phase, in r²SCAN+rVV10.", "r²SCAN+rVV10": 6.7, "one-shot HSE06": 7.41}, {"member": "n = 4", "note": "A film that we count as having left this phase is 0.10 J/m² lower in r²SCAN+rVV10. Any faces with which it leaves its phase are passed over, so its faces needn't be those that it has at other thicknesses. The bare film that its change counts from is only metastable, 0.09 J/m² over one that has left the phase, in r²SCAN+rVV10.", "r²SCAN+rVV10": 6.04, "one-shot HSE06": 6.75}], "agreement": {"margin": 0.05, "one-shot HSE06 against r²SCAN+rVV10": {"on_each_member's_sign": {"agree": 2, "disagree": 0}, "on_each_pair's_order": {"agree": 1, "disagree": 0}, "mean_difference": 0.71, "mean_absolute_difference_as_percent_of_the_mean_size": 11.1, "mean_absolute_difference_in_changes_between_members_as_percent_of_their_mean_size": 0.0}}}, {"quantity": "the energy of the change from the bare film, against free NH3 and H2O at 0 K, in eV for each (O replaced by NH)", "methods_and_checks": ["Single points, in VASP unless another code is named, on r²SCAN+rVV10 structures that the learned potential PET-MAD searched, at 0 K with static nuclei. One-shot HSE06 is HSE06's energy and levels on r²SCAN+rVV10's orbitals, without self-consistency. It hasn't been checked against measurements. A search with twice the effort, from another seed, found a lower form, by over 0.02 J/m², in 3 of 34 films with an ending or moved ions that keep their phase. The largest gain was 0.09 J/m², or 8% of their mean surface energy. The records give the forms so found, but a film with no such start may have missed as much."], "members": [{"member": "n = 2", "note": "A film that we count as having left this phase is 0.08 J/m² lower in r²SCAN+rVV10. The bare film that its change counts from is only metastable, 0.09 J/m² over one that has left the phase, in r²SCAN+rVV10.", "r²SCAN+rVV10": 0.959, "r²SCAN": 0.989, "PBEsol": 0.895, "LDA": 0.901, "one-shot HSE06": 0.901}, {"member": "n = 4", "note": "A film that we count as having left this phase is 0.10 J/m² lower in r²SCAN+rVV10. Any faces with which it leaves its phase are passed over, so its faces needn't be those that it has at other thicknesses. The bare film that its change counts from is only metastable, 0.09 J/m² over one that has left the phase, in r²SCAN+rVV10.", "r²SCAN+rVV10": 1.108, "r²SCAN": 1.141, "PBEsol": 1.036, "LDA": 1.042, "one-shot HSE06": 1.055}], "agreement": {"margin": 0.03, "all methods": {"on_each_member's_sign": {"agree": 2, "disagree": 0}, "on_each_pair's_order": {"agree": 1, "disagree": 0}}, "r²SCAN against r²SCAN+rVV10": {"on_each_member's_sign": {"agree": 2, "disagree": 0}, "on_each_pair's_order": {"agree": 1, "disagree": 0}, "mean_difference": 0.0315, "mean_absolute_difference_as_percent_of_the_mean_size": 3.0, "mean_absolute_difference_in_changes_between_members_as_percent_of_their_mean_size": 2.0}, "PBEsol against r²SCAN+rVV10": {"on_each_member's_sign": {"agree": 2, "disagree": 0}, "on_each_pair's_order": {"agree": 1, "disagree": 0}, "mean_difference": -0.068, "mean_absolute_difference_as_percent_of_the_mean_size": 6.6, "mean_absolute_difference_in_changes_between_members_as_percent_of_their_mean_size": 5.4}, "LDA against r²SCAN+rVV10": {"on_each_member's_sign": {"agree": 2, "disagree": 0}, "on_each_pair's_order": {"agree": 1, "disagree": 0}, "mean_difference": -0.062, "mean_absolute_difference_as_percent_of_the_mean_size": 6.0, "mean_absolute_difference_in_changes_between_members_as_percent_of_their_mean_size": 5.4}, "one-shot HSE06 against r²SCAN+rVV10": {"on_each_member's_sign": {"agree": 2, "disagree": 0}, "on_each_pair's_order": {"agree": 1, "disagree": 0}, "mean_difference": -0.0555, "mean_absolute_difference_as_percent_of_the_mean_size": 5.4, "mean_absolute_difference_in_changes_between_members_as_percent_of_their_mean_size": 3.4}}}, {"quantity": "the mean surface stress, in N/m", "methods_and_checks": ["Single points, in VASP unless another code is named, on r²SCAN+rVV10 structures that the learned potential PET-MAD searched, at 0 K with static nuclei. One-shot HSE06 is HSE06's energy and levels on r²SCAN+rVV10's orbitals, without self-consistency. It hasn't been checked against measurements. A search with twice the effort, from another seed, found a lower form, by over 0.02 J/m², in 3 of 34 films with an ending or moved ions that keep their phase. The largest gain was 0.09 J/m², or 8% of their mean surface energy. The records give the forms so found, but a film with no such start may have missed as much."], "members": [{"member": "n = 2", "note": "A film that we count as having left this phase is 0.08 J/m² lower in r²SCAN+rVV10. The bare film that its change counts from is only metastable, 0.09 J/m² over one that has left the phase, in r²SCAN+rVV10.", "r²SCAN+rVV10": 5.61}, {"member": "n = 4", "note": "A film that we count as having left this phase is 0.10 J/m² lower in r²SCAN+rVV10. Any faces with which it leaves its phase are passed over, so its faces needn't be those that it has at other thicknesses. The bare film that its change counts from is only metastable, 0.09 J/m² over one that has left the phase, in r²SCAN+rVV10.", "r²SCAN+rVV10": 5.45}]}]}